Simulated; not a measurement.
{"formula": "Bi2Si2O7", "space_group": "C2/m", "property": "Bader charges", "method": {"name": "r²SCAN, with Bader's analysis of the density", "program": "our DFT code", "known_error": "In our tests on over 100 crystals, our DFT code's and VASP's mean charges of an element differed by 0.01 e in the median, and by about 0.3 e at most, in perchlorates, where our DFT code's match a calculation with all the electrons."}, "notes": ["Sites are numbered by element in the order of the structure's list, and are given only where an element's atoms differ by 0.05 e or more.", "A Bader charge is not an oxidation state: in a salt it's usually smaller, and in an alloy it also counts how the atoms share the space.", "Our own script averages the atoms' charges, and gives any maximum of the density on a bond between two like atoms of a non-metal or metalloid to those atoms.", "The values leave out spin–orbit coupling.", "The remaining notes are on the crystal's structure and ground state.", "With spin–orbit coupling a gap in r²SCAN is usually too narrow, so it needn't be nearer the real one than the gap without."], "values": {"mean_charges_e": {"Bi": 2.08, "Si": 3.32, "O": -1.54}, "charges_of_unlike_sites_e": {"O1": -1.7, "O2": -1.5, "O3": -1.53}, "mean_basin_volumes_Å3": {"Bi": 18.6, "Si": 2.8, "O": 15.7}}, "structure": {"cell": {"a": 7.093, "b": 9.271, "c": 4.714, "beta": 99.98}, "sites": [["Bi", "4g", 0, 0.306, 0], ["Si", "4i", 0.2185, 0, 0.4285], ["O", "2c", 0, 0, 0.5], ["O", "4i", 0.3692, 0, 0.7355], ["O", "8j", 0.2503, 0.1455, 0.251]], "relaxed_in": "r²SCAN", "starting_structure": "a calculated one, made by putting other elements into a structure from the Materials Project or the Crystallography Open Database and relaxing it with the learned potential PET-OMat"}, "ground_state": {"method": "r²SCAN", "program": "our DFT code", "energy_above_hull_meV_per_atom": 53, "magnetic_order": "none"}, "notes_on_the_results": {"notes": ["The remaining notes are on the crystal's structure and ground state.", "Without spin–orbit coupling, a wide gap in r²SCAN of an oxide of Bi is typically within about 10% of the measured edge of absorption."]}, "run_times": {"this_property": ["Our DFT code, r²SCAN single point with Bader charges (11 atoms, 256 k-points): 19 s on 4 vCPUs (AMD EPYC)."]}}